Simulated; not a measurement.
{"material": "amorphous SiO₂/largely crystalline HfO₂ with an oxide layer of 50% Po and 50% Ta", "family": "dipole layers between amorphous silica and largely crystalline hafnia", "design": {"dopant": "Po", "codopant": "Ta", "share": 50}, "added_cations_1e14_per_cm2": {"Po": 3.63, "Ta": 3.63}, "method": "Learned potentials made this structure. NEP89 quenched the two films, and PET-MAD relaxed them, and then, with every mass set to 25 u, melted the middle of the stack at 5000 K, held it at 3200 K for 4.5 ps, cooled it to 1400 K in 9 ps and then to 100 K, and relaxed it. r²SCAN at 500 eV (PAW, Γ point, dipole correction) then relaxed it for up to 12 steps, towards 0.12 eV/Å. Atoms tagged 0 stayed where the potentials put them, and those tagged 2 moved as one body. The undoped stacks' and crystalline oxides' values were calculated beforehand in the DFT code, with the same PAW files. A threshold shift is the vacuum step of a blank, which is the same stack with a layer of HfO₂, less this stack's.", "check_against_measurements": "This method missed its check: for six elements, differences between mean shifts were 0.32 V off, where 0.25 was allowed and predicting no change gives 0.44. That supports a large change's direction, and not its size. The other quantities are unchecked. No measured shift was compared for Po.", "limits": "There is no silicon channel, gate metal or fixed charge, and the layer was put at the interface by hand. The potentials have no explicit long-range electrostatics. PET-MAD's energies favour large dipoles more than r²SCAN's do, so it probably exaggerates differences between layers. The slab's free faces can set its gap. The melt's height is fixed by an assumed volume for each oxide, which the added thickness mostly repeats.", "note": "This is one small glass. Its step scatters from glass to glass by 0.6 to 1.2 V, depending on the layer, so only the mean of many is a prediction. A state's shares are as the DFT code divides it among the atoms, and another division would give other shares.", "zero_of_the_shifts": "The blank only adds HfO₂ to HfO₂, which should shift nothing, yet its vacuum step lies 0.26 ± 0.05 V from that of the stack with no layer, for an unknown cause. So the zero of these shifts is unsure by about that much, and those from the blank were mostly more negative than the measured ones.", "threshold_shift_of_all_cells_V": {"mean": -0.796, "standard_error": 0.076, "cells": 125, "mean_from_the_stack_with_no_layer": -0.512}, "r2SCAN": {"vacuum_step_hafnia_less_silica_eV": -0.795, "slab_gap_eV": 3.294, "highest_filled_state_shares": {"O": 0.95, "Si": 0.0, "Hf": 0.05, "Po": 0.0, "Ta": 0.0}, "lowest_empty_state_shares": {"O": 0.45, "Si": 0.0, "Hf": 0.02, "Po": 0.47, "Ta": 0.06}, "threshold_shift_V": -0.995, "largest_force_left_eV_per_angstrom": 0.528, "dopants": {"Po": {"effective_coordination_number": 4.04, "oxygen_bond_angstrom": 2.125, "share_of_its_oxygens_on_Si": 0.33, "share_of_its_oxygens_on_Hf": 0.33}, "Ta": {"effective_coordination_number": 4.72, "oxygen_bond_angstrom": 1.929, "share_of_its_oxygens_on_Si": 0.12, "share_of_its_oxygens_on_Hf": 0.41}}, "Si_O_Si_bridges": 45, "oxygens_on_one_Si": 7, "O_O_bonds": 0}, "structure_from_the_learned_potentials": {"cell_angstrom": [10.5, 10.5, 30.0], "elements": "O O Si O Si O Si O O O O Si O Si O O Si O O O O O O Si O O O O Si O O O Si Si Si O O Si O O Si O Si O O Si Si O O Si O Si Si O Si Si O O O O O O O O O O O Si O O Si Si Hf O O Hf O Hf Hf O O O O O O Hf O Hf O O O O O Hf Hf O Hf Hf O O Hf Hf O O Hf Hf Hf O O Hf O Hf O O O O O O Hf Hf O O O Hf O Hf O O O O O O O O O O O O Hf O O O Hf Hf O Po Po Po O O O O Ta O O O O Po O Ta Ta O O O O Ta O O O O", "tags": "11100011000100101010111111001111011110100100110001010000101110011011010122222211221222221121222212211121121121211122221212121121112111112112112111111111111111111111111111", "positions_angstrom": [[7.102, 2.702, 10.519], [3.34, 5.612, 10.119], [2.428, 6.622, 10.977], [10.055, 2.446, 9.184], [4.059, 4.326, 6.234], [10.076, 6.903, 8.025], [4.939, 5.188, 14.844], [7.986, 1.278, 12.596], [9.13, 8.247, 6.147], [6.52, 6.773, 7.988], [8.006, 0.011, 6.079], [4.318, 8.869, 10.872], [5.602, 4.932, 6.168], [1.937, 6.441, 5.926], [1.376, 7.339, 9.958], [5.473, 0.71, 6.816], [6.642, 5.37, 12.321], [7.048, 4.171, 8.22], [9.903, 6.806, 11.804], [9.766, 10.467, 7.932], [9.026, 0.386, 10.388], [5.575, 8.177, 10.141], [3.427, 9.541, 9.677], [2.969, 0.573, 9.519], [4.818, 3.556, 9.595], [8.448, 5.679, 16.951], [3.003, 5.303, 5.388], [2.064, 6.485, 7.551], [9.097, 0.213, 11.991], [7.379, 3.936, 12.759], [2.023, 3.441, 9.527], [5.368, 5.513, 13.302], [3.913, 1.186, 6.66], [8.537, 7.64, 11.62], [6.378, 3.91, 9.704], [5.033, 6.517, 15.796], [1.813, 5.767, 12.227], [9.46, 9.825, 6.442], [6.427, 5.21, 10.71], [7.665, 1.368, 8.273], [1.809, 9.397, 6.183], [8.074, 7.75, 10.038], [6.841, 5.403, 7.165], [6.835, 9.361, 8.192], [8.668, 9.152, 12.255], [0.925, 2.392, 10.078], [6.793, 7.977, 9.047], [0.389, 10.054, 5.658], [3.007, 0.001, 5.95], [4.191, 1.123, 12.019], [3.948, 2.685, 5.941], [3.4, 4.25, 9.269], [1.074, 7.456, 8.386], [0.328, 6.162, 5.621], [9.141, 1.09, 8.948], [9.542, 6.713, 6.499], [2.788, 1.358, 12.805], [3.537, 4.511, 7.714], [3.927, 1.432, 10.48], [5.428, 2.058, 12.498], [0.737, 2.724, 11.653], [3.166, 1.264, 8.105], [1.465, 8.93, 7.746], [5.819, 3.107, 18.45], [3.401, 7.756, 11.603], [2.218, 7.992, 5.421], [1.082, 3.311, 13.909], [6.977, 2.454, 12.132], [8.254, 5.712, 6.385], [1.44, 0.85, 9.948], [6.946, 0.243, 7.322], [1.159, 1.749, 13.146], [9.789, 8.651, 24.175], [2.785, 2.153, 22.606], [8.034, 4.557, 24.602], [8.038, 0.743, 23.087], [9.784, 2.156, 22.603], [4.536, 0.743, 23.09], [4.407, 4.769, 19.069], [7.836, 3.522, 20.306], [2.786, 7.401, 22.59], [1.037, 9.795, 24.607], [3.35, 4.771, 14.659], [8.04, 9.8, 24.608], [9.788, 4.874, 22.787], [6.288, 8.652, 24.179], [6.286, 10.128, 22.798], [1.039, 5.989, 23.07], [5.511, 8.347, 18.425], [8.128, 6.216, 20.805], [4.534, 9.799, 24.612], [1.089, 8.764, 20.816], [9.792, 7.402, 22.587], [2.788, 3.407, 24.188], [6.287, 3.41, 24.183], [8.035, 2.114, 24.559], [2.734, 2.376, 20.525], [9.786, 3.408, 24.185], [9.789, 10.128, 22.791], [0.827, 0.189, 17.297], [4.388, 10.222, 19.158], [8.262, 5.118, 19.056], [4.538, 2.112, 24.563], [9.879, 3.887, 18.916], [6.161, 7.456, 20.39], [1.037, 0.742, 23.085], [9.727, 2.508, 20.49], [1.014, 6.263, 20.919], [1.037, 7.353, 24.546], [9.838, 7.694, 20.468], [1.038, 4.551, 24.603], [1.098, 4.989, 19.303], [4.553, 3.511, 20.632], [8.049, 1.066, 21.0], [6.287, 4.875, 22.782], [8.04, 7.359, 24.541], [6.282, 2.154, 22.603], [2.789, 4.872, 22.789], [2.82, 7.64, 20.445], [8.038, 5.992, 23.068], [5.982, 4.004, 15.37], [4.539, 4.556, 24.604], [7.773, 9.593, 17.397], [2.787, 8.65, 24.178], [1.045, 1.025, 20.975], [8.226, 10.314, 19.291], [1.033, 2.108, 24.56], [4.604, 8.764, 20.664], [9.888, 9.106, 19.043], [7.845, 8.695, 20.447], [6.289, 7.405, 22.589], [6.067, 1.182, 15.013], [9.197, 10.477, 15.143], [7.45, 1.837, 16.888], [4.127, 4.06, 17.039], [2.783, 1.021, 19.05], [4.541, 7.358, 24.541], [2.616, 3.682, 18.951], [6.22, 2.215, 20.418], [2.787, 10.126, 22.794], [4.581, 6.192, 20.897], [4.477, 0.984, 20.936], [4.538, 5.991, 23.068], [1.073, 10.269, 19.336], [1.097, 5.3, 17.073], [6.501, 7.591, 16.813], [2.357, 3.548, 15.938], [4.181, 10.421, 15.21], [2.401, 9.256, 15.512], [6.303, 0.565, 19.221], [0.996, 3.556, 20.823], [2.857, 6.187, 19.029], [5.578, 2.585, 16.568], [9.78, 1.115, 19.101], [7.452, 6.762, 12.499], [10.266, 5.761, 14.634], [1.197, 1.037, 14.698], [0.038, 4.96, 12.74], [0.044, 0.575, 12.616], [0.634, 9.995, 15.686], [10.15, 6.307, 16.427], [6.146, 9.176, 15.458], [3.827, 2.08, 15.523], [6.292, 5.903, 18.848], [4.643, 10.02, 12.018], [7.534, 0.229, 15.91], [2.708, 9.015, 18.918], [10.376, 8.134, 16.144], [4.735, 0.398, 17.128], [9.953, 6.44, 18.834]]}, "structure_after_r2SCAN": {"cell_angstrom": [10.5, 10.5, 30.0], "elements": "O O Si O Si O Si O O O O Si O Si O O Si O O O O O O Si O O O O Si O O O Si Si Si O O Si O O Si O Si O O Si Si O O Si O Si Si O Si Si O O O O O O O O O O O Si O O Si Si Hf O O Hf O Hf Hf O O O O O O Hf O Hf O O O O O Hf Hf O Hf Hf O O Hf Hf O O Hf Hf Hf O O Hf O Hf O O O O O O Hf Hf O O O Hf O Hf O O O O O O O O O O O O Hf O O O Hf Hf O Po Po Po O O O O Ta O O O O Po O Ta Ta O O O O Ta O O O O", "tags": "11100011000100101010111111001111011110100100110001010000101110011011010122222211221222221121222212211121121121211122221212121121112111112112112111111111111111111111111111", "positions_angstrom": [[7.096, 2.671, 10.49], [3.322, 5.588, 10.124], [2.411, 6.598, 10.988], [10.055, 2.446, 9.184], [4.059, 4.326, 6.234], [10.076, 6.903, 8.025], [4.796, 4.974, 14.69], [7.979, 1.25, 12.579], [9.13, 8.247, 6.147], [6.52, 6.773, 7.988], [8.006, 0.011, 6.079], [4.316, 8.847, 10.864], [5.602, 4.932, 6.168], [1.937, 6.441, 5.926], [1.363, 7.322, 9.962], [5.473, 0.71, 6.816], [6.604, 5.332, 12.269], [7.048, 4.171, 8.22], [9.796, 6.676, 11.787], [9.766, 10.467, 7.932], [9.005, 0.367, 10.374], [5.58, 8.168, 10.143], [3.446, 9.527, 9.662], [2.968, 0.55, 9.508], [4.808, 3.522, 9.586], [8.285, 5.406, 16.77], [3.003, 5.303, 5.388], [2.064, 6.485, 7.551], [9.074, 0.158, 11.971], [7.409, 3.926, 12.702], [2.018, 3.418, 9.515], [5.268, 5.353, 13.162], [3.913, 1.186, 6.66], [8.485, 7.583, 11.606], [6.368, 3.882, 9.68], [4.896, 6.334, 15.59], [1.764, 5.768, 12.23], [9.46, 9.825, 6.442], [6.437, 5.191, 10.656], [7.665, 1.368, 8.273], [1.809, 9.397, 6.183], [8.069, 7.724, 10.019], [6.841, 5.403, 7.165], [6.835, 9.361, 8.192], [8.644, 9.1, 12.219], [0.936, 2.349, 10.06], [6.793, 7.977, 9.047], [0.389, 10.054, 5.658], [3.007, 0.001, 5.95], [4.19, 1.11, 12.025], [3.948, 2.685, 5.941], [3.394, 4.232, 9.268], [1.074, 7.456, 8.386], [0.328, 6.162, 5.621], [9.141, 1.09, 8.948], [9.542, 6.713, 6.499], [2.807, 1.321, 12.854], [3.537, 4.511, 7.714], [3.889, 1.42, 10.495], [5.436, 2.052, 12.475], [0.764, 2.63, 11.638], [3.166, 1.264, 8.105], [1.465, 8.93, 7.746], [5.61, 2.646, 18.22], [3.396, 7.737, 11.594], [2.218, 7.992, 5.421], [0.943, 3.163, 13.924], [6.983, 2.437, 12.102], [8.254, 5.712, 6.385], [1.43, 0.804, 9.904], [6.946, 0.243, 7.322], [1.135, 1.653, 13.143], [9.664, 8.164, 23.964], [2.66, 1.667, 22.395], [7.909, 4.071, 24.39], [7.912, 0.257, 22.875], [9.658, 1.669, 22.392], [4.411, 0.257, 22.878], [4.308, 4.36, 18.89], [7.69, 3.042, 20.038], [2.66, 6.915, 22.378], [0.912, 9.309, 24.396], [3.268, 4.417, 14.452], [7.915, 9.313, 24.396], [9.662, 4.387, 22.576], [6.162, 8.166, 23.968], [6.16, 9.642, 22.586], [0.913, 5.502, 22.858], [5.495, 7.882, 18.267], [8.059, 5.729, 20.576], [4.408, 9.312, 24.401], [0.963, 8.297, 20.632], [9.667, 6.915, 22.376], [2.662, 2.92, 23.976], [6.161, 2.923, 23.972], [7.909, 1.627, 24.347], [2.63, 1.902, 20.296], [9.66, 2.921, 23.974], [9.663, 9.641, 22.58], [0.764, -0.26, 17.113], [4.273, 9.706, 18.979], [8.122, 4.661, 18.856], [4.413, 1.625, 24.352], [9.757, 3.452, 18.703], [6.049, 6.974, 20.198], [0.912, 0.256, 22.874], [9.612, 2.036, 20.273], [0.872, 5.784, 20.705], [0.912, 6.866, 24.334], [9.732, 7.229, 20.278], [0.912, 4.065, 24.392], [0.997, 4.513, 19.091], [4.413, 3.039, 20.418], [7.931, 0.608, 20.786], [6.162, 4.388, 22.57], [7.914, 6.873, 24.329], [6.157, 1.668, 22.391], [2.663, 4.385, 22.578], [2.691, 7.162, 20.267], [7.912, 5.506, 22.856], [5.936, 3.822, 15.143], [4.413, 4.069, 24.392], [7.683, 9.296, 17.163], [2.661, 8.164, 23.966], [0.904, 0.562, 20.756], [8.099, 9.852, 19.123], [0.907, 1.622, 24.349], [4.485, 8.265, 20.48], [9.758, 8.648, 18.859], [7.724, 8.212, 20.252], [6.164, 6.918, 22.377], [5.858, 0.881, 14.905], [9.091, 10.202, 14.909], [7.373, 1.588, 16.608], [4.106, 4.012, 16.782], [2.674, 0.522, 18.859], [4.415, 6.872, 24.329], [2.514, 3.191, 18.626], [6.074, 1.741, 20.219], [2.662, 9.64, 22.582], [4.457, 5.714, 20.688], [4.363, 0.51, 20.732], [4.412, 5.504, 22.857], [0.961, 9.788, 19.145], [1.012, 4.913, 16.857], [6.428, 7.319, 16.546], [2.29, 3.336, 15.89], [4.017, 10.065, 15.085], [2.198, 8.879, 15.1], [6.18, 0.124, 18.994], [0.908, 3.084, 20.574], [2.729, 5.714, 18.853], [5.546, 2.398, 16.297], [9.646, 0.661, 18.878], [7.347, 6.756, 12.478], [10.143, 5.557, 14.554], [1.173, 0.862, 14.671], [0.024, 4.863, 12.683], [0.032, 0.484, 12.577], [0.522, 9.703, 15.455], [10.026, 6.045, 16.391], [6.148, 8.858, 15.142], [3.754, 1.688, 15.776], [6.175, 5.408, 18.686], [4.635, 10.003, 12.012], [7.43, -0.073, 15.692], [2.584, 8.512, 18.735], [10.214, 7.852, 16.041], [4.542, -0.487, 16.958], [9.899, 6.016, 18.575]]}, "run_times": ["melt and quench of 2 cells with the learned potential PET-MAD, 64 runs (170 atoms): 2,126 to 9,686 s each on 4 vCPUs (AMD EPYC, Intel Xeon).", "r²SCAN relaxation, 126 runs (170 atoms): 477 to 2,727 s each on 16 vCPUs (AMD EPYC, Intel Xeon).", "HSE06 single point, 4 runs (170 atoms): 732 to 1,342 s each on 16 vCPUs (AMD EPYC, Intel Xeon)."]}